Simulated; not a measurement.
{"material": "amorphous In₀.₈Nb₀.₂O₁.₇ on 4H-SiC", "family": "amorphous insulators on GaN and silicon carbide", "design": {"channel": "4H-SiC", "host": "In", "guest": "Nb", "share": 0.2, "nitrogen": 0}, "what": "band alignment of amorphous In₀.₈Nb₀.₂O₁.₇ on 4H-SiC(0001)", "method": "The line-up is the mean of 10 stacks in r²SCAN, and the insulator's edges are the median of 6 vibrating cells in dielectric-dependent PBE0. All were quenched with the learned potential PET-MAD. The channel's edges are HSE06's, with spin–orbit coupling. The code is our DFT code, but for the channel's lattice and spin–orbit shift and the permittivity, which are VASP's. The interfaces are abrupt, with no interlayer. A stack has a gap if r²SCAN gives it over 0.3 eV at its one k-point. The others are averaged in, and the barriers are unsound if they are the majority. The optical permittivity is from r²SCAN in VASP.", "check_against_measurements": {"summary": "Barriers for holes were compared with 18 photoemission values from three groups, mostly of simple oxides on GaN. A change of insulator within one group's values was 0.63 eV off, against 1.03 eV for predicting no change, but among the metal oxides alone it was hardly better than predicting no change. Barriers for electrons failed the same check (1.6 eV off, no better than no change), and oxynitrides, the interface's own dipole and the other properties are unchecked.", "properties": {"barrier for holes": {"bar": "missed, with an error in a change of 0.63 eV, where 0.5 was allowed and predicting no change gives 1.03", "least_change_taken_as_resolved": "0.65 eV"}}, "failed": {"barrier for electrons": "an error in a change of 1.63 eV, against a bar of 0.50 and 1.60 for predicting no change"}}, "known_limit": "Against 12 measured cases on GaN and SiC, ten of this method's conduction edges were within about 0.8 eV, as often high as low. MgO's was about 3 eV too low, and that of an oxide of Al and Ti 1.5 eV too high. So a change in the barrier for electrons between insulators was no better than predicting none.", "caveats": ["By our own rule, a cell is partly crystallised if its cations' strongest Bragg peak is over half a perfect crystal's. Glassy ones have 0.15 to 0.4 of it, and some lie between.", "The hybrid's gaps of these glasses can miss those of real films by about 2 eV either way. Silica's is 9.9 eV against a measured 8.9 (Afanas'ev and Stesmans, 2000), and MgO's barriers on GaN are 2.3 eV for holes and 0.1 for electrons, against a measured 1.2 and 2.8 (Supardan and colleagues, 2019)."], "percent_of_stacks_with_a_gap": 100.0, "channel_gap_ev": 3.137, "values": {"electron_barrier_ev": -1.863, "hole_barrier_ev": 2.227, "insulator_gap_ev": 3.501, "density_g_cm3": 6.025, "optical_permittivity": 4.207}, "standard_errors_of_sampling": {"electron_barrier_ev": 0.09, "hole_barrier_ev": 0.086, "insulator_gap_ev": 0.063, "density_g_cm3": 0.079, "optical_permittivity": 0.051}, "partly_crystallised_but_counted_with_the_rest": {"stacks": "1 of 10", "cells_of_the_glass": "0 of 6"}, "definitions": "The barrier for holes is the channel's valence edge less the insulator's, and that for electrons is the insulator's conduction edge less the channel's. By our own rule, the glass's valence edge passes over one filled level for every 20 anions, which in oxides usually puts it 0.2 to 0.7 eV under the highest, and with nitrogen can put it further. Its conduction edge passes over up to as many empty levels that are spread over fewer than ten atoms.", "run_times": ["r²SCAN and HSE06 on the channel's crystal in our DFT code (8 atoms): 8 s on 16 vCPUs (Intel Xeon).", "melt, quench and vibrations of the glass with PET-MAD, 6 runs (108 atoms): 2,076 to 2,560 s each on 4 vCPUs (AMD EPYC).", "r²SCAN relaxation of the glass in our DFT code, 6 runs (108 atoms): 312 to 765 s each on 16 vCPUs (AMD EPYC, Intel Xeon).", "levels of the glass in our DFT code, once with HSE06 and twice with dielectric-dependent PBE0, 6 runs (108 atoms): 258 to 495 s each on 16 vCPUs (AMD EPYC).", "melt and quench of the insulator on the channel with PET-MAD, 10 runs (288 atoms): 1,340 to 3,153 s each on 16 vCPUs (AMD EPYC).", "r²SCAN relaxation of the stack in our DFT code, 10 runs (384 atoms): 210 to 680 s each on 16 vCPUs (AMD EPYC, Intel Xeon)."]}